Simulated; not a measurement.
{"material": "amorphous Al₀.₅Ga₀.₅O₁.₂₉N₀.₁₄ on Si", "family": "amorphous insulators on silicon, germanium and other cubic channels", "design": {"channel": "Si", "host": "Ga", "guest": "Al", "share": 0.5, "nitrogen": 0.1}, "what": "one periodic stack of amorphous Al₀.₅Ga₀.₅O₁.₂₉N₀.₁₄ and Si(001), with two interfaces", "formula": "Al29Ga29N10O88Si88", "method": "A stack is periodic, with two abrupt interfaces on Si(001), and has no native oxide, interlayer, hydrogen or fixed charge. The insulator has just enough extra anions to take the electrons of the faces' cut bonds. The insulator was melted and quenched between the faces by the learned potential PET-MAD, with every mass set to 25 u, under restraints that keep the channel whole, its back bonds free of anions, the anions apart and the film unpolarised. Then r²SCAN relaxed it for up to about eight steps at one k-point, with the channel's inner planes held, and lined up the two sides by the potentials at their atoms. The insulator's edges are medians over 6 cells of the glass alone, which PET-MAD quenched and r²SCAN relaxed. They are from PBE0 with 1/ε∞ of exact exchange, in one snapshot of PET-MAD's zero-point and 300 K vibrations. The channel's edges are HSE06's at r²SCAN's lattice, with the valence edge raised as spin–orbit coupling raises r²SCAN's. The code is our DFT code, but for the channel's lattice and spin–orbit shift and the glass's ε∞, which are VASP's.", "check_against_measurements": {"summary": "This method failed its check, against internal photoemission from one group on 12 channels and photoemission from seven groups on silicon. Between channels, a change in the insulator's conduction edge over the channel's valence edge was 0.68 eV off (root mean square), where 0.5 was allowed and predicting no change gives 0.70. A change of insulator was 0.69 eV off for electrons, against 0.64, and 0.87 for holes, against 0.92. Without silica, both were about twice as far off as predicting no change. Against internal photoemission, the conduction edges of insulators other than silica lay 0.5 eV too low on silicon, on average, and 0.5 eV too high on germanium. Barriers for holes were 0.7 eV too high on average, and Al₂O₃'s and HfO₂'s on silicon 0.9 to 2.3 eV too high. Nine of the alloy channels weren't compared, SiGe among them. The channel's gap, which the barrier for electrons subtracts, is unchecked, as are the density, the permittivity and the bonds.", "properties": {}}, "caveats": ["The potential feels no long-range field, and it sets where the ions near the interface end up, and so the interface's dipole. Melting eight pairs again in r²SCAN moved their mean barriers by up to 0.7 eV, and the standard errors leave that out.", "A stack has a gap if r²SCAN gives it over 0.3 eV at its one k-point. The others are averaged in, and the mean is unsound if they are the majority.", "By our own rule, a cell is partly crystallised if its cations' strongest Bragg peak is over half a perfect crystal's. Glassy ones have 0.15 to 0.4 of it, and some lie between.", "The hybrid's gaps of these glasses can miss those of real films by about 2 eV either way. Silica's is 9.9 eV against a measured 8.9 (Afanas'ev and Stesmans, 2000)."], "against_photoemission": "This very pair wasn't compared. In the check's Al₂O₃ on Si, the insulator's conduction edge over the channel's valence edge is 1.37 eV below the median of 4 series of measurements (whose values span 0.6 eV), and the barrier for holes is 1.87 eV above the median of 6 series of measurements (whose values span 1.0 eV). In the check's Al₂Hf₂O₇ on Si, the insulator's conduction edge over the channel's valence edge is 0.76 eV below one group's measured value, and the barrier for holes is 1.77 eV above one group's measured value. In the check's AlLaO₃ on Si, the insulator's conduction edge over the channel's valence edge is within 0.1 eV of one group's measured value, and the barrier for holes is 0.36 eV above what follows from that group's gap of the insulator. Nitrogen moves the valence edge, and this design may miss by another amount.", "this_stack": {"electron_barrier_ev": null, "hole_barrier_ev": null, "r2scan_gap_at_one_k_point_ev": 0.009}, "mean_of_all_stacks": {"electron_barrier_ev": null, "hole_barrier_ev": null, "percent_with_a_gap": 30.0}, "partly_crystallised": false, "strongest_bragg_peak_of_the_cations": 0.23, "mean_atom_of_the_channel_faces": {"bonds_to_insulator_anions": 2.0, "bonds_to_insulator_cations": 0.0, "bonds_along_the_face": 0.0, "share_with_under_four_bonds": 0.0}, "largest_force_left_ev_angstrom": 0.137, "quench_ps": 14.1, "structure_from_learned_potential": {"lattice_angstrom": [[10.88, 0.0, 0.0], [0.0, 10.88, 0.0], [0.0, 0.0, 32.997]], "sites_fractional": [["Si", 0.9708, 0.9827, 0.4167], ["Si", 0.2685, 0.2689, 0.4059], ["Si", 0.0274, 0.5207, 0.4054], ["Si", 0.231, 0.7274, 0.4144], ["Si", 0.5274, 0.0118, 0.4087], ["Si", 0.7304, 0.2237, 0.4113], ["Si", 0.4782, 0.4691, 0.4121], ["Si", 0.7801, 0.7577, 0.4138], ["Si", 0.1333, 0.3794, 0.3655], ["Si", 0.3806, 0.1213, 0.3698], ["Si", 0.1254, 0.8791, 0.3758], ["Si", 0.377, 0.6234, 0.373], ["Si", 0.6264, 0.3713, 0.3713], ["Si", 0.8763, 0.1225, 0.3713], ["Si", 0.6348, 0.8663, 0.3713], ["Si", 0.8814, 0.6276, 0.3681], ["Si", 0.0006, 0.2494, 0.3299], ["Si", 0.2483, 0.9992, 0.3311], ["Si", 0.0044, 0.758, 0.3297], ["Si", 0.2566, 0.5067, 0.3276], ["Si", 0.5018, 0.2497, 0.3289], ["Si", 0.7523, 0.9979, 0.3295], ["Si", 0.5014, 0.7482, 0.3311], ["Si", 0.7498, 0.5003, 0.3304], ["Si", 0.125, 0.125, 0.2885], ["Si", 0.375, 0.375, 0.2885], ["Si", 0.125, 0.625, 0.2885], ["Si", 0.375, 0.875, 0.2885], ["Si", 0.625, 0.125, 0.2885], ["Si", 0.875, 0.375, 0.2885], ["Si", 0.625, 0.625, 0.2885], ["Si", 0.875, 0.875, 0.2885], ["Si", 0.0, 0.0, 0.2473], ["Si", 0.25, 0.25, 0.2473], ["Si", 0.0, 0.5, 0.2473], ["Si", 0.25, 0.75, 0.2473], ["Si", 0.5, 0.0, 0.2473], ["Si", 0.75, 0.25, 0.2473], ["Si", 0.5, 0.5, 0.2473], ["Si", 0.75, 0.75, 0.2473], ["Si", 0.125, 0.375, 0.2061], ["Si", 0.375, 0.125, 0.2061], ["Si", 0.125, 0.875, 0.2061], ["Si", 0.375, 0.625, 0.2061], ["Si", 0.625, 0.375, 0.2061], ["Si", 0.875, 0.125, 0.2061], ["Si", 0.625, 0.875, 0.2061], ["Si", 0.875, 0.625, 0.2061], ["Si", 0.0, 0.25, 0.1649], ["Si", 0.25, 0.0, 0.1649], ["Si", 0.0, 0.75, 0.1649], ["Si", 0.25, 0.5, 0.1649], ["Si", 0.5, 0.25, 0.1649], ["Si", 0.75, 0.0, 0.1649], ["Si", 0.5, 0.75, 0.1649], ["Si", 0.75, 0.5, 0.1649], ["Si", 0.125, 0.125, 0.1236], ["Si", 0.375, 0.375, 0.1236], ["Si", 0.125, 0.625, 0.1236], ["Si", 0.375, 0.875, 0.1236], ["Si", 0.625, 0.125, 0.1236], ["Si", 0.875, 0.375, 0.1236], ["Si", 0.625, 0.625, 0.1236], ["Si", 0.875, 0.875, 0.1236], ["Si", 0.0005, 0.0035, 0.0788], ["Si", 0.2448, 0.2487, 0.0818], ["Si", 0.0018, 0.5003, 0.0813], ["Si", 0.25, 0.7487, 0.0803], ["Si", 0.5006, 0.0013, 0.0815], ["Si", 0.7548, 0.2441, 0.0803], ["Si", 0.5031, 0.5014, 0.0818], ["Si", 0.7457, 0.7527, 0.0814], ["Si", 0.1221, 0.3713, 0.0386], ["Si", 0.3694, 0.1223, 0.0411], ["Si", 0.1228, 0.872, 0.0373], ["Si", 0.3852, 0.6297, 0.0388], ["Si", 0.6246, 0.3691, 0.0415], ["Si", 0.8812, 0.13, 0.0329], ["Si", 0.6266, 0.8825, 0.0379], ["Si", 0.8733, 0.627, 0.0414], ["Si", 0.9862, 0.2804, 0.9861], ["Si", 0.2737, 0.9738, 0.9975], ["Si", 0.9662, 0.774, 0.9971], ["Si", 0.2725, 0.4813, 0.0026], ["Si", 0.4724, 0.2696, 0.0011], ["Si", 0.7633, 0.9889, 0.992], ["Si", 0.4913, 0.7742, 0.9936], ["Si", 0.7698, 0.4768, 0.0024], ["N", 0.8618, 0.1451, 0.5462], ["Ga", 0.8917, 0.3632, 0.4792], ["Ga", 0.8042, 0.7862, 0.5035], ["O", 0.8335, 0.817, 0.8169], ["Al", 0.8553, 0.0886, 0.7008], ["Al", 0.986, 0.7372, 0.8176], ["Ga", 0.7044, 0.8249, 0.7215], ["O", 0.0303, 0.2774, 0.8586], ["Al", 0.2952, 0.9987, 0.9086], ["Ga", 0.9619, 0.9039, 0.6449], ["O", 0.0275, 0.6772, 0.5792], ["O", 0.8644, 0.8786, 0.9837], ["O", 0.024, 0.5413, 0.7259], ["O", 0.8129, 0.3937, 0.8659], ["O", 0.6787, 0.7499, 0.5405], ["O", 0.2786, 0.7772, 0.4576], ["O", 0.2897, 0.8714, 0.8753], ["N", 0.1774, 0.6926, 0.8128], ["O", 0.5155, 0.2051, 0.9608], ["Ga", 0.2274, 0.2603, 0.6038], ["O", 0.7242, 0.1693, 0.7223], ["N", 0.3186, 0.1126, 0.5861], ["Al", 0.9799, 0.9061, 0.7324], ["Al", 0.9581, 0.6628, 0.9086], ["O", 0.55, 0.5297, 0.5404], ["Ga", 0.7885, 0.97, 0.8374], ["Al", 0.6097, 0.9018, 0.5386], ["O", 0.6134, 0.8847, 0.6721], ["N", 0.7758, 0.6809, 0.7032], ["Al", 0.2598, 0.0818, 0.8193], ["O", 0.5263, 0.4829, 0.6248], ["O", 0.361, 0.8966, 0.6273], ["Ga", 0.5808, 0.1095, 0.9225], ["O", 0.2249, 0.0271, 0.9541], ["O", 0.5937, 0.8344, 0.7653], ["O", 0.5558, 0.735, 0.9509], ["O", 0.334, 0.3934, 0.5943], ["O", 0.4511, 0.0433, 0.7297], ["O", 0.4904, 0.9411, 0.4495], ["Ga", 0.695, 0.5381, 0.7149], ["O", 0.2822, 0.532, 0.7409], ["Ga", 0.3627, 0.5376, 0.6334], ["O", 0.8357, 0.0256, 0.6518], ["Ga", 0.493, 0.4027, 0.5726], ["O", 0.6249, 0.1205, 0.4196], ["O", 0.275, 0.6163, 0.8868], ["O", 0.9479, 0.4611, 0.44], ["O", 0.0268, 0.5143, 0.9008], ["O", 0.3467, 0.7844, 0.747], ["O", 0.4577, 0.9947, 0.907], ["O", 0.3335, 0.2287, 0.8021], ["Al", 0.651, 0.627, 0.9267], ["O", 0.792, 0.4616, 0.5102], ["O", 0.7062, 0.3888, 0.6847], ["Al", 0.4735, 0.9086, 0.8616], ["O", 0.2019, 0.5058, 0.6581], ["O", 0.7356, 0.949, 0.5048], ["Ga", 0.5605, 0.4768, 0.7953], ["Al", 0.9527, 0.3659, 0.8966], ["O", 0.8756, 0.8692, 0.4279], ["O", 0.2591, 0.9586, 0.7842], ["N", 0.5902, 0.2651, 0.5861], ["O", 0.8734, 0.3822, 0.984], ["O", 0.6414, 0.904, 0.8524], ["O", 0.7096, 0.0332, 0.9486], ["Ga", 0.6529, 0.5199, 0.4917], ["Al", 0.2082, 0.8111, 0.7766], ["O", 0.2706, 0.0444, 0.4908], ["O", 0.6724, 0.5946, 0.8153], ["Al", 0.9394, 0.652, 0.6959], ["O", 0.2273, 0.1059, 0.8733], ["O", 0.2714, 0.6514, 0.6005], ["O", 0.0017, 0.8048, 0.6911], ["Al", 0.1958, 0.2819, 0.7775], ["Al", 0.1217, 0.6037, 0.6192], ["O", 0.168, 0.3064, 0.723], ["N", 0.5883, 0.1979, 0.8741], ["O", 0.9219, 0.5823, 0.8165], ["Ga", 0.7136, 0.1599, 0.5671], ["O", 0.5408, 0.5223, 0.4531], ["Ga", 0.613, 0.3398, 0.6422], ["Al", 0.9753, 0.2025, 0.8151], ["Al", 0.7892, 0.5495, 0.85], ["Ga", 0.3615, 0.9026, 0.4805], ["O", 0.1269, 0.6214, 0.4228], ["O", 0.1326, 0.4221, 0.7938], ["O", 0.1856, 0.1645, 0.6535], ["O", 0.7827, 0.2584, 0.4551], ["O", 0.033, 0.7582, 0.8712], ["O", 0.4061, 0.5125, 0.8179], ["Al", 0.1474, 0.2354, 0.8963], ["O", 0.4218, 0.6564, 0.674], ["O", 0.9299, 0.2954, 0.7725], ["O", 0.9886, 0.0415, 0.4645], ["Ga", 0.2255, 0.0116, 0.6277], ["Al", 0.0072, 0.2261, 0.5503], ["Ga", 0.645, 0.7663, 0.8166], ["O", 0.2455, 0.3589, 0.8954], ["O", 0.0272, 0.2807, 0.4996], ["Ga", 0.7135, 0.9308, 0.627], ["Ga", 0.4084, 0.6376, 0.7293], ["N", 0.6224, 0.0079, 0.5845], ["O", 0.7543, 0.5743, 0.5965], ["Al", 0.2439, 0.0293, 0.5428], ["O", 0.2101, 0.5386, 0.9632], ["O", 0.7932, 0.4553, 0.7515], ["Ga", 0.9592, 0.4663, 0.7766], ["N", 0.0245, 0.2638, 0.9362], ["Al", 0.198, 0.7441, 0.8656], ["O", 0.5695, 0.5532, 0.889], ["Al", 0.0833, 0.1935, 0.6947], ["Ga", 0.2472, 0.5445, 0.7993], ["Ga", 0.4882, 0.1184, 0.6033], ["O", 0.1184, 0.1494, 0.7956], ["O", 0.3781, 0.871, 0.9835], ["O", 0.0785, 0.3105, 0.5876], ["O", 0.0424, 0.8297, 0.7726], ["O", 0.9773, 0.6003, 0.6464], ["Ga", 0.7248, 0.2495, 0.847], ["O", 0.375, 0.3783, 0.989], ["Ga", 0.4799, 0.7985, 0.6513], ["Al", 0.8885, 0.0167, 0.5116], ["O", 0.534, 0.1866, 0.6576], ["Al", 0.119, 0.1423, 0.4811], ["O", 0.9481, 0.8628, 0.5262], ["O", 0.7517, 0.6962, 0.4598], ["O", 0.5125, 0.7334, 0.5989], ["O", 0.2209, 0.8632, 0.5477], ["Al", 0.0658, 0.8323, 0.5645], ["N", 0.8339, 0.1247, 0.8279], ["O", 0.0249, 0.0468, 0.7105], ["O", 0.4486, 0.8757, 0.531], ["Al", 0.1934, 0.4959, 0.9137], ["O", 0.7109, 0.5363, 0.963], ["O", 0.3717, 0.367, 0.4241], ["N", 0.0874, 0.9269, 0.6104], ["O", 0.9261, 0.243, 0.6924], ["Al", 0.6244, 0.6347, 0.5756], ["O", 0.1783, 0.2052, 0.4376], ["O", 0.4379, 0.0235, 0.8222], ["Al", 0.1655, 0.4702, 0.7102], ["Ga", 0.4826, 0.2101, 0.8313], ["O", 0.544, 0.5429, 0.7424], ["O", 0.0984, 0.0953, 0.5354], ["Ga", 0.4356, 0.9302, 0.7699], ["O", 0.6013, 0.3152, 0.8026], ["O", 0.4757, 0.7566, 0.839], ["Al", 0.8148, 0.3118, 0.7271], ["Ga", 0.4342, 0.6079, 0.8658], ["O", 0.8232, 0.9466, 0.73], ["O", 0.8373, 0.8144, 0.616], ["Ga", 0.5688, 0.1269, 0.7081], ["Al", 0.8801, 0.6582, 0.607], ["O", 0.0049, 0.7145, 0.9545], ["Ga", 0.3559, 0.7954, 0.5773], ["O", 0.7995, 0.6466, 0.8938]]}, "structure_after_r2scan": {"lattice_angstrom": [[10.88, 0.0, 0.0], [0.0, 10.88, 0.0], [0.0, 0.0, 32.997]], "sites_fractional": [["Si", 0.9677, 0.9843, 0.4178], ["Si", 0.2664, 0.2712, 0.4086], ["Si", 0.0268, 0.5265, 0.4093], ["Si", 0.2324, 0.7315, 0.4147], ["Si", 0.5278, 0.0168, 0.4117], ["Si", 0.7288, 0.2281, 0.4115], ["Si", 0.475, 0.4702, 0.4134], ["Si", 0.7775, 0.7609, 0.4149], ["Si", 0.129, 0.381, 0.3684], ["Si", 0.3784, 0.1227, 0.3719], ["Si", 0.1242, 0.8819, 0.3765], ["Si", 0.3762, 0.6246, 0.3736], ["Si", 0.6237, 0.3743, 0.3718], ["Si", 0.875, 0.1245, 0.372], ["Si", 0.6311, 0.8689, 0.3729], ["Si", 0.8797, 0.6278, 0.37], ["Si", 0.0011, 0.2505, 0.3305], ["Si", 0.249, 0.0005, 0.3316], ["Si", 0.0031, 0.7574, 0.3307], ["Si", 0.2542, 0.505, 0.3289], ["Si", 0.5004, 0.2492, 0.3298], ["Si", 0.7513, 0.9975, 0.3303], ["Si", 0.5013, 0.7487, 0.3314], ["Si", 0.7497, 0.501, 0.3308], ["Si", 0.125, 0.125, 0.2885], ["Si", 0.375, 0.375, 0.2885], ["Si", 0.125, 0.625, 0.2885], ["Si", 0.375, 0.875, 0.2885], ["Si", 0.625, 0.125, 0.2885], ["Si", 0.875, 0.375, 0.2885], ["Si", 0.625, 0.625, 0.2885], ["Si", 0.875, 0.875, 0.2885], ["Si", 0.0, 0.0, 0.2473], ["Si", 0.25, 0.25, 0.2473], ["Si", 0.0, 0.5, 0.2473], ["Si", 0.25, 0.75, 0.2473], ["Si", 0.5, 0.0, 0.2473], ["Si", 0.75, 0.25, 0.2473], ["Si", 0.5, 0.5, 0.2473], ["Si", 0.75, 0.75, 0.2473], ["Si", 0.125, 0.375, 0.2061], ["Si", 0.375, 0.125, 0.2061], ["Si", 0.125, 0.875, 0.2061], ["Si", 0.375, 0.625, 0.2061], ["Si", 0.625, 0.375, 0.2061], ["Si", 0.875, 0.125, 0.2061], ["Si", 0.625, 0.875, 0.2061], ["Si", 0.875, 0.625, 0.2061], ["Si", 0.0, 0.25, 0.1649], ["Si", 0.25, 0.0, 0.1649], ["Si", 0.0, 0.75, 0.1649], ["Si", 0.25, 0.5, 0.1649], ["Si", 0.5, 0.25, 0.1649], ["Si", 0.75, 0.0, 0.1649], ["Si", 0.5, 0.75, 0.1649], ["Si", 0.75, 0.5, 0.1649], ["Si", 0.125, 0.125, 0.1236], ["Si", 0.375, 0.375, 0.1236], ["Si", 0.125, 0.625, 0.1236], ["Si", 0.375, 0.875, 0.1236], ["Si", 0.625, 0.125, 0.1236], ["Si", 0.875, 0.375, 0.1236], ["Si", 0.625, 0.625, 0.1236], ["Si", 0.875, 0.875, 0.1236], ["Si", 0.9982, 0.0043, 0.0798], ["Si", 0.2444, 0.2491, 0.0827], ["Si", 0.0014, 0.5002, 0.0823], ["Si", 0.2491, 0.7491, 0.0814], ["Si", 0.4997, 0.0015, 0.0824], ["Si", 0.7537, 0.2446, 0.0814], ["Si", 0.5013, 0.5024, 0.0829], ["Si", 0.7449, 0.7533, 0.0824], ["Si", 0.1201, 0.3705, 0.0401], ["Si", 0.3691, 0.1229, 0.0425], ["Si", 0.1198, 0.8716, 0.0393], ["Si", 0.382, 0.6293, 0.0402], ["Si", 0.6228, 0.3701, 0.0437], ["Si", 0.877, 0.1295, 0.0341], ["Si", 0.6236, 0.8809, 0.0396], ["Si", 0.8723, 0.6272, 0.0435], ["Si", 0.981, 0.2798, 0.9901], ["Si", 0.27, 0.9748, 0.0012], ["Si", 0.9638, 0.7733, 0.0001], ["Si", 0.2708, 0.4799, 0.0053], ["Si", 0.473, 0.2706, 0.0038], ["Si", 0.7592, 0.9864, 0.9949], ["Si", 0.4863, 0.7742, 0.9969], ["Si", 0.767, 0.4789, 0.0058], ["N", 0.852, 0.1435, 0.549], ["Ga", 0.8884, 0.3709, 0.4807], ["Ga", 0.7941, 0.7893, 0.5043], ["O", 0.8226, 0.812, 0.8211], ["Al", 0.8449, 0.0878, 0.705], ["Al", 0.9758, 0.732, 0.8213], ["Ga", 0.6937, 0.8267, 0.7263], ["O", 0.0195, 0.2745, 0.8626], ["Al", 0.2847, 0.996, 0.9123], ["Ga", 0.9509, 0.9035, 0.6486], ["O", 0.0145, 0.6781, 0.5826], ["O", 0.8618, 0.8775, 0.9871], ["O", 0.0108, 0.5413, 0.7296], ["O", 0.8022, 0.3907, 0.8707], ["O", 0.6705, 0.7549, 0.5427], ["O", 0.2823, 0.7796, 0.4581], ["O", 0.279, 0.8671, 0.88], ["N", 0.1645, 0.6883, 0.8166], ["O", 0.523, 0.2104, 0.9635], ["Ga", 0.2147, 0.2604, 0.606], ["O", 0.7085, 0.1625, 0.7238], ["N", 0.3047, 0.1119, 0.5886], ["Al", 0.9711, 0.9059, 0.7366], ["Al", 0.9488, 0.6603, 0.9123], ["O", 0.5399, 0.5296, 0.5443], ["Ga", 0.7777, 0.9661, 0.8405], ["Al", 0.6, 0.9059, 0.5394], ["O", 0.5999, 0.9045, 0.6781], ["N", 0.7628, 0.6822, 0.7078], ["Al", 0.2484, 0.0807, 0.8232], ["O", 0.5091, 0.4756, 0.6308], ["O", 0.3511, 0.8992, 0.6301], ["Ga", 0.5738, 0.1048, 0.9258], ["O", 0.2184, 0.0286, 0.9581], ["O", 0.5834, 0.8343, 0.7702], ["O", 0.5484, 0.7349, 0.9537], ["O", 0.3183, 0.395, 0.5973], ["O", 0.4395, 0.0468, 0.7363], ["O", 0.493, 0.9552, 0.4547], ["Ga", 0.6813, 0.5377, 0.7173], ["O", 0.2696, 0.5316, 0.7444], ["Ga", 0.3489, 0.5389, 0.6375], ["O", 0.8263, 0.0257, 0.6558], ["Ga", 0.4795, 0.404, 0.5771], ["O", 0.6251, 0.1253, 0.4229], ["O", 0.2647, 0.612, 0.8899], ["O", 0.9574, 0.4832, 0.449], ["O", 0.017, 0.5113, 0.9048], ["O", 0.3367, 0.7809, 0.7527], ["O", 0.4475, 0.9931, 0.911], ["O", 0.3233, 0.2261, 0.8059], ["Al", 0.6428, 0.6256, 0.9302], ["O", 0.7799, 0.4564, 0.5138], ["O", 0.6897, 0.3855, 0.6885], ["Al", 0.4644, 0.9061, 0.866], ["O", 0.188, 0.5101, 0.6622], ["O", 0.7269, 0.9522, 0.5063], ["Ga", 0.5495, 0.475, 0.7984], ["Al", 0.9433, 0.3626, 0.9009], ["O", 0.8722, 0.8722, 0.4301], ["O", 0.2459, 0.9549, 0.7896], ["N", 0.577, 0.2646, 0.5891], ["O", 0.8708, 0.3845, 0.9876], ["O", 0.6321, 0.9009, 0.8568], ["O", 0.7036, 0.0264, 0.9511], ["Ga", 0.6383, 0.5072, 0.4955], ["Al", 0.1964, 0.8078, 0.7808], ["O", 0.2613, 0.0425, 0.4931], ["O", 0.6607, 0.5909, 0.8195], ["Al", 0.926, 0.6522, 0.6993], ["O", 0.2155, 0.1021, 0.8769], ["O", 0.2595, 0.6541, 0.6049], ["O", 0.9903, 0.8044, 0.6954], ["Al", 0.1864, 0.2795, 0.7806], ["Al", 0.1094, 0.6061, 0.6225], ["O", 0.1557, 0.3056, 0.7264], ["N", 0.5788, 0.1899, 0.8766], ["O", 0.9098, 0.5777, 0.8199], ["Ga", 0.7027, 0.1627, 0.5687], ["O", 0.5343, 0.523, 0.4554], ["Ga", 0.5948, 0.3314, 0.6466], ["Al", 0.9643, 0.2009, 0.8189], ["Al", 0.7782, 0.5458, 0.854], ["Ga", 0.3582, 0.9074, 0.4811], ["O", 0.1291, 0.6272, 0.4244], ["O", 0.1215, 0.419, 0.7969], ["O", 0.1718, 0.1632, 0.6563], ["O", 0.7822, 0.2698, 0.4546], ["O", 0.022, 0.7548, 0.8745], ["O", 0.3957, 0.511, 0.8214], ["Al", 0.137, 0.2322, 0.9001], ["O", 0.4115, 0.6612, 0.6777], ["O", 0.9117, 0.2934, 0.7776], ["O", 0.9831, 0.0439, 0.4662], ["Ga", 0.2134, 0.0114, 0.6298], ["Al", 0.9959, 0.227, 0.5526], ["Ga", 0.6342, 0.7628, 0.8208], ["O", 0.2365, 0.3544, 0.8988], ["O", 0.0178, 0.2822, 0.5025], ["Ga", 0.7026, 0.9357, 0.6295], ["Ga", 0.3967, 0.6365, 0.7323], ["N", 0.612, 0.0099, 0.5864], ["O", 0.7396, 0.5789, 0.6003], ["Al", 0.2334, 0.0274, 0.5446], ["O", 0.2061, 0.5361, 0.9659], ["O", 0.7796, 0.4534, 0.754], ["Ga", 0.9444, 0.463, 0.7792], ["N", 0.0168, 0.2617, 0.9401], ["Al", 0.1872, 0.7405, 0.8694], ["O", 0.5597, 0.5489, 0.8934], ["Al", 0.0711, 0.1933, 0.6975], ["Ga", 0.2359, 0.5415, 0.8029], ["Ga", 0.4751, 0.1171, 0.6048], ["O", 0.1077, 0.1488, 0.7993], ["O", 0.3735, 0.8717, 0.9872], ["O", 0.0636, 0.3087, 0.5913], ["O", 0.0309, 0.8291, 0.7772], ["O", 0.9641, 0.6022, 0.6497], ["Ga", 0.7152, 0.2473, 0.8507], ["O", 0.3736, 0.3774, 0.9918], ["Ga", 0.4704, 0.8039, 0.6548], ["Al", 0.8798, 0.0189, 0.5128], ["O", 0.5161, 0.1761, 0.6598], ["Al", 0.1113, 0.1454, 0.4835], ["O", 0.9366, 0.8644, 0.5288], ["O", 0.7464, 0.701, 0.4606], ["O", 0.5025, 0.734, 0.6025], ["O", 0.2091, 0.8628, 0.5513], ["Al", 0.0536, 0.8325, 0.5669], ["N", 0.8256, 0.1207, 0.8336], ["O", 0.0153, 0.0466, 0.7145], ["O", 0.4383, 0.8779, 0.5337], ["Al", 0.1842, 0.4912, 0.917], ["O", 0.7063, 0.539, 0.9668], ["O", 0.3702, 0.3682, 0.4267], ["N", 0.0762, 0.9233, 0.614], ["O", 0.9134, 0.2425, 0.6974], ["Al", 0.6144, 0.6405, 0.577], ["O", 0.1799, 0.2137, 0.4428], ["O", 0.427, 0.0202, 0.8265], ["Al", 0.1524, 0.4701, 0.7139], ["Ga", 0.4751, 0.2042, 0.8333], ["O", 0.5317, 0.5416, 0.746], ["O", 0.0899, 0.0977, 0.5378], ["Ga", 0.4229, 0.9286, 0.7741], ["O", 0.5927, 0.315, 0.8071], ["O", 0.4662, 0.7535, 0.844], ["Al", 0.7939, 0.3087, 0.7294], ["Ga", 0.4248, 0.6036, 0.8699], ["O", 0.8145, 0.9463, 0.735], ["O", 0.8238, 0.8146, 0.6211], ["Ga", 0.5621, 0.0915, 0.7056], ["Al", 0.8677, 0.6601, 0.6099], ["O", 0.0015, 0.7131, 0.9573], ["Ga", 0.3454, 0.7957, 0.5802], ["O", 0.7901, 0.644, 0.8974]]}, "definitions": "The barrier for holes is the channel's valence edge less the insulator's, and that for electrons is the insulator's conduction edge less the channel's. By our own rule, the glass's valence edge passes over one filled level for every 20 anions, which in oxides usually puts it 0.2 to 0.7 eV under the highest, and with nitrogen can put it further. Its conduction edge passes over up to as many empty levels that are spread over fewer than ten atoms.", "notes_on_the_results": {"why_null": "Most of this design's stacks have no gap, so charge can cross their interfaces and pin the line-up. The mean barriers are left null, as are those of each stack with no gap."}, "run_times": ["r²SCAN and HSE06 on the channel's crystal in our DFT code (8 atoms): 26 s on 16 vCPUs (Intel Xeon).", "melt, quench and vibrations of the glass with PET-MAD, 6 runs (126 atoms): 3,796 to 3,954 s each on 4 vCPUs (AMD EPYC).", "r²SCAN relaxation of the glass in our DFT code, 6 runs (126 atoms): 141 to 302 s each on 16 vCPUs (AMD EPYC).", "levels of the glass in our DFT code, once with HSE06 and twice with dielectric-dependent PBE0, 6 runs (126 atoms): 407 to 602 s each on 16 vCPUs (AMD EPYC).", "melt and quench of the insulator on the channel with PET-MAD, 10 runs (244 atoms): 1,131 to 1,887 s each on 16 vCPUs (AMD EPYC, Intel Xeon).", "r²SCAN relaxation of the stack in our DFT code, 10 runs (244 atoms): 132 to 351 s each on 16 vCPUs (AMD EPYC, Intel Xeon)."]}